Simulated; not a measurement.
{"formula": "Ac", "space_group": "Fm-3m", "property": "phonon spectrum", "method": {"name": "harmonic phonons by finite displacements in r²SCAN", "program": "The DFT code for the forces and phonopy 4.13 for the interpolation, with our own scripts for the force constants and sums", "known_error": "In our tests on crystals that r²SCAN makes metals without moments, the entropy at 298 K was typically 2% from the measured one and at worst 13% too low (13 crystals), the highest optical frequency at Γ, without any longitudinal shift, typically 4% and at worst 14% (14), and the zone's boundary wasn't tested."}, "notes": ["The force constants are from frozen waves at 8 distinct wavevectors, on a superlattice that is at least 16 Å across. The softest waves were calculated again with more k-points.", "The electrons are smeared by 0.15 eV, which weakens any anomaly that comes from the Fermi surface.", "The sums over the modes are given whether or not the crystal survives to each temperature, and leave out anharmonicity, thermal expansion and the electrons' part.", "The k-points can move a metal's low modes far: in our tests a denser mesh raised one by half in one metal, and made a large imaginary one real in another.", "An instability that the Fermi surface causes between the calculated wavevectors could be missed, as could a weak one to a uniform strain.", "The Debye temperature is that of a Debye spectrum with the same mean frequency, and can lie far from the usual one, which rests on the sound waves.", "The dispersion's lines are in the reciprocal axes of the conventional cell, and run from Γ up to the wave that doubles the primitive cell. A point with * is interpolated, which is least sure for the lowest branches, and can make a real mode imaginary.", "The vibrations are calculated without spin–orbit coupling, which can shift them with such heavy atoms.", "The remaining notes are on the crystal's structure and ground state.", "A real form can lie above another if it is made at high pressure or temperature. DFT can also misrank two forms, as r²SCAN puts rutile above anatase, and hcp Co above bcc."], "caution": "The crystal's structure or ground state is in some doubt; see the notes after the results.", "structure": {"cell": {"a": 5.698}, "sites": [["Ac", "4a", 0, 0, 0]], "relaxed_in": "r²SCAN", "starting_structure": "a calculated one from the Materials Project"}, "values": {"has_imaginary_modes": false, "highest_frequency_cm-1": 64, "frequencies_at_zone_boundary_cm-1": {"L": [10, 10, 55], "X": [62, 62, 64]}, "dispersion_cm-1": {"(ζ, 0, 0)": {"ζ = 0": [0, 0, 0], "ζ = 1/4*": [26, 26, 28], "ζ = 1/2": [44, 44, 49], "ζ = 3/4*": [56, 56, 61], "ζ = 1": [62, 62, 64]}, "(ζ, ζ, 0)": {"ζ = 0": [0, 0, 0], "ζ = 1/4*": [21, 36, 45], "ζ = 1/2": [35, 54, 54], "ζ = 3/4*": [46, 53, 59], "ζ = 1": [62, 62, 64]}, "(ζ, ζ, ζ)": {"ζ = 0": [0, 0, 0], "ζ = 1/8*": [17, 17, 33], "ζ = 1/4": [27, 27, 55], "ζ = 3/8*": [23, 23, 59], "ζ = 1/2": [10, 10, 55]}}, "density_of_states": {"bin_width_cm-1": 5, "percent_of_modes": [0, 0, 1, 2, 3, 6, 9, 11, 11, 11, 15, 27, 5]}, "mean_frequency_cm-1": 46, "debye_temperature_of_the_mean_frequency_K": 88, "widest_gap_cm-1": 0, "zero_point_energy_meV_per_atom": 8.5, "vibrational_free_energy_meV_per_atom": {"50 K": 4, "100 K": -11, "200 K": -59, "298 K": -119, "600 K": -349, "1000 K": -713}, "vibrational_entropy_J_per_K_mol_atoms": {"50 K": 20.9, "100 K": 36.8, "200 K": 53.7, "298 K": 63.6, "600 K": 81.0, "1000 K": 93.8}, "isochoric_heat_capacity_J_per_K_mol_atoms": {"50 K": 21.5, "100 K": 24.0, "200 K": 24.7, "298 K": 24.8, "600 K": 24.9, "1000 K": 24.9}, "isochoric_specific_heat_at_298_K_J_per_g_K": 0.109, "mean_on_site_force_constant_N_per_m": {"Ac": 30}, "rms_displacement_along_one_axis_at_298_K_Å": {"Ac": 0.145}, "rms_displacement_along_one_axis_at_0_K_Å": {"Ac": 0.042}}, "ground_state": {"method": "r²SCAN", "program": "dft", "energy_above_hull_meV_per_atom": 18, "magnetic_order": "none"}, "notes_on_the_results": {"notes": ["The zone's boundary is listed only where a wave doubles the cell. The softest mode there moves the atoms mostly across the wavevector.", "The spectrum has no gap wider than 6 cm⁻¹.", "The remaining notes are on the crystal's structure and ground state.", "The crystal lies 18 meV per atom above another structure of this formula, one from the Materials Project in space group P6_3/mmc."]}, "run_times": {"this_property": ["r²SCAN single point, 4 runs (1 atom): from 10 s to 17 s (both of those: 6,912 k-points) on 4 vCPUs (Intel Xeon), summing to 51 s.", "r²SCAN single point, 8 runs: from 19 s (2 atoms, 3,456 k-points) to 1.9 min (4 atoms, 1,728 k-points) on 16 vCPUs, summing to 10 min.", "phonopy, phonon spectrum and thermal properties from given force constants (1 atom): 1 s on 4 vCPUs (AMD EPYC).", "phonopy, phonon density of states from given force constants (1 atom): 2 s on 4 vCPUs (AMD EPYC).", "phonopy, phonon dispersion from given force constants (1 atom): 2 s on 4 vCPUs (AMD EPYC).", "Together these used 2.8 vCPU-hours."]}}